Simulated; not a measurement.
{"formula": "Au7In2Bi", "space_group": "Cmmm", "property": "electric field gradients and quadrupole couplings", "method": {"name": "r²SCAN", "program": "dft", "known_error": "These runs use's own PAW data, which differ from the ground state's."}, "notes": ["Spin–orbit coupling is left out, which can move the gradients at and beside Au, In and Bi. In our tests it moved some heavy elements' by next to nothing, and Bi's in Bi₂Se₃ by over half."], "caution": "Some of these results are doubtful; see the notes after them.", "structure": {"cell": {"a": 6.857, "b": 16.434, "c": 3.959}, "sites": [["Au", "2a", 0, 0, 0], ["Au", "4j", 0, 0.1247, 0.5], ["Au", "8p", 0.2034, 0.3855, 0], ["In", "4i", 0, 0.2415, 0], ["Bi", "2c", 0.5, 0, 0.5]], "relaxed_in": "r²SCAN", "starting_structure": "a calculated one from the Alexandria database"}, "values": {"sites": {"Au1": {"Vzz_1e21_V_per_m2": 12.3, "asymmetry": 0.86, "isotope": "197Au", "quadrupole_coupling_size_MHz": 163, "highest_NQR_line_MHz": 91.0}, "Au2": {"Vzz_1e21_V_per_m2": -9.01, "asymmetry": 0.91, "isotope": "197Au", "quadrupole_coupling_size_MHz": 119, "highest_NQR_line_MHz": 67.4}, "Au3": {"Vzz_1e21_V_per_m2": -17.6, "asymmetry": 0.0, "isotope": "197Au", "quadrupole_coupling_size_MHz": 233, "highest_NQR_line_MHz": 117}, "In": {"Vzz_1e21_V_per_m2": -14.1, "asymmetry": 0.4, "isotope": "115In", "quadrupole_coupling_size_MHz": 264, "highest_NQR_line_MHz": 43.4}, "Bi": {"Vzz_1e21_V_per_m2": 12.8, "asymmetry": 0.02, "Vzz_axis": "along c", "isotope": "209Bi", "quadrupole_coupling_size_MHz": 131, "highest_NQR_line_MHz": 21.8}}}, "ground_state": {"method": "r²SCAN", "program": "dft", "energy_above_hull_meV_per_atom": 77, "magnetic_order": "none"}, "notes_on_the_results": {"notes": ["The gradients are for atoms at rest. Vzz is the tensor's principal value of largest size. A coupling is the size of eQVzz/h, for the isotope's tabulated quadrupole moment Q (Stone, IAEA, INDC(NDS)-0833, 2021, and for Bi arXiv:2503.19488). A site's number counts its element's sites in the structure's order.", "At Bi, a coarser mesh of k-points changes the gradient by 7%.", "By Löwdin's projections in the DFT code, Bi's p orbital along the axis of Vzz holds 1.03 electrons, and the two across it 1.12 each on average. These counts move charge from anions to cations, so they compare only between sites with like neighbours, and to about 0.03 electron. In our tests an imbalance of under 0.2 electron followed the gradient poorly.", "The gradient at Au1, Au2 and Au3 is less sure than the known error says. Those of linear gold(I) were 11 to 38% too small, and those of square-planar gold(III) up to 1.9 mm/s off, most of all where the measured one is near zero.", "At Au1, Au2, Au3 and In, a coarser mesh of k-points may change the gradient by up to a quarter, or by 0.04 × 10²¹ V/m² where it is small.", "Where the asymmetry is near 1, Vzz's sign and axis say little."]}, "run_times": {"this_property": ["r²SCAN single point with electric field gradients (10 atoms, 1,800 k-points): 33 s on 16 vCPUs (Intel Xeon).", "r²SCAN single point with electric field gradients on a coarser k-mesh as a check (10 atoms, 864 k-points): 1.9 min on 4 vCPUs (Intel Xeon).", "r²SCAN single point (10 atoms, 378 k-points): 27 s on 4 vCPUs (AMD EPYC).", "Together these used 18 vCPU-minutes."]}}